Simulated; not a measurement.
{"formula": "Ba3Hf2O7", "space_group": "I4/mmm", "property": "surface energy and band edges", "of": {"face": "(0 0 1)", "termination": "O, with Ba at 0.13 Å beneath it as cut"}, "method": {"name": "r²SCAN on a slab, with HSE06 for the band edges that are marked so", "program": "dft", "known_error": "In our tests on ten faces, ionisation energies were on average 0.4 eV off in HSE06 and 0.8 in r²SCAN, and up to 1.1 and 1.7 too low (MgO), and seven faces' affinities 0.3 and 0.4 eV off on average, and up to 0.9 and 1.2; the surface energy is untested."}, "notes": ["The cut breaks 11.5 Ba–O (2.66 Å) bonds per nm², for the two new faces together.", "The slab is bare and stoichiometric. A learned potential (PET-OMat) chose its cut and starting positions, from which r²SCAN relaxed it, with its middle held. A reconstruction may have been missed.", "The values leave out spin–orbit coupling.", "The remaining notes are on the crystal's structure and ground state.", "The gap in r²SCAN is typically 20 to 30% too narrow, by our tests."], "values": {"surface_energy_J_per_m2": 0.57, "ionisation_energy_eV": 3.99, "electron_affinity_eV": -0.2, "ionisation_energy_hse06_eV": 4.64, "electron_affinity_hse06_eV": -0.54, "tensile_surface_stress_averaged_over_directions_N_per_m": 1.5, "outer_atoms_move_out_from_slab_middle_A": {"O": -0.02}}, "structure": {"cell": {"a": 4.174, "c": 21.815}, "sites": [["Ba", "2a", 0, 0, 0], ["Ba", "4e", 0, 0, 0.1861], ["Hf", "4e", 0, 0, 0.4032], ["O", "2b", 0, 0, 0.5], ["O", "4e", 0, 0, 0.3078], ["O", "8g", 0, 0.5, 0.0958]], "relaxed_in": "r²SCAN", "starting_structure": "a calculated one from the Materials Project", "slab": {"atoms": 24, "thickness_A": 21.8, "surface_cell": {"a": 4.17, "b": 4.17, "gamma": 90.0}}}, "ground_state": {"method": "r²SCAN", "program": "dft", "energy_above_hull_meV_per_atom": 0, "magnetic_order": "none"}, "notes_on_the_results": {"notes": ["The slab's lowest empty level lies 0.7 eV below the crystal's conduction band. It isn't counted as a state of the face, since it is bound by under 0.7 eV, if at all, and so probably spreads into the vacuum."]}, "run_times": {"this_property": ["The learned potential PET-OMat, first guess at the structure, which DFT may not use (12 atoms): 6 s on 4 vCPUs (Intel Xeon).", "The learned potential PET-OMat, screening and relaxations of candidate slabs, 3 runs (at most 128 atoms): from 67 s (1 face) to 4.7 min (14 faces) on 16 vCPUs, summing to 8.7 min.", "r²SCAN relaxation in a fixed cell, 2 runs (16 k-points, cell with vacuum): 10 s (12 atoms, 4 steps) and 19 s (24 atoms, 3 steps) on 4 vCPUs.", "r²SCAN relaxation in a fixed cell, 4 runs (cell with vacuum): from 32 s (48 atoms, 6 k-points, 8 steps) to 64 s (72 atoms, 6 k-points, 8 steps) on 16 vCPUs (AMD EPYC), summing to 3.2 min.", "r²SCAN single point, 7 runs: from 6 s (12 atoms, 9 k-points, cell with vacuum) to 41 s (60 atoms, 3 k-points, cell with vacuum) on 4 vCPUs, summing to 2.0 min.", "r²SCAN single point, 5 runs (cell with vacuum): from 15 s (48 atoms, 6 k-points) to 42 s (72 atoms, 8 k-points) on 16 vCPUs (AMD EPYC), summing to 2.3 min.", "r²SCAN single point with band energies, 3 runs (cell with vacuum): from 16 s (24 atoms, 25 k-points, bands at 23 k-points) to 1.8 min (96 atoms, 5 k-points, bands at 15 k-points) on 16 vCPUs (AMD EPYC), summing to 3.6 min.", "r²SCAN single point with band energies, 2 runs (12 atoms, bands at 1 k-point): 7 s (25 k-points) and 8 s (49 k-points) on 4 vCPUs (AMD EPYC).", "HSE06 single point with band energies (12 atoms, 25 k-points, bands at 5 k-points): 12 s on 16 vCPUs (AMD EPYC).", "HSE06 single point, 3 runs (cell with vacuum): from 21 s (12 atoms, 9 k-points) to 1.8 h (48 atoms, 6 k-points) on 16 vCPUs (AMD EPYC), summing to 2.2 h.", "Together these used 40 vCPU-hours.", "These runs were for 3 cuts of its faces together."]}}